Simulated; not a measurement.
{"formula": "NaMg(SO4)F", "space_group": "C2/c", "property": "surface energy and band edges", "of": {"face": "(1 0 0)", "termination": "O, with O at 0.43 Å and NaMgSF at 1.03 Å beneath it as cut"}, "method": {"name": "r²SCAN on a slab, with HSE06 for the band edges that are marked so", "program": "dft", "known_error": "In our tests on ten faces, ionisation energies were on average 0.4 eV off in HSE06 and 0.8 in r²SCAN, and up to 1.1 and 1.7 too low (MgO), and seven faces' affinities 0.3 and 0.4 eV off on average, and up to 0.9 and 1.2; the surface energy is untested."}, "notes": ["The band edges are the crystal's own, and leave out the face's states in the gap.", "The cut breaks 6.6 Mg–O (2.11 Å) and 6.6 Na–O (2.49 Å) bonds per nm², for the two new faces together.", "The slab is bare and stoichiometric. A learned potential (PET-OMat) chose its cut and starting positions, from which r²SCAN relaxed it, with its middle held. A reconstruction may have been missed.", "The remaining notes are on the crystal's structure and ground state.", "The gap in r²SCAN is typically 20 to 30% too narrow, by our tests."], "caution": "Some of these results are doubtful; see the notes after them.", "values": {"surface_energy_J_per_m2": 0.37, "ionisation_energy_eV": 7.77, "electron_affinity_eV": 1.07, "ionisation_energy_hse06_eV": 8.66, "electron_affinity_hse06_eV": 0.78, "gap_at_face_eV": 6.2, "filled_surface_states_above_valence_top_eV": 0.27, "empty_surface_states_below_conduction_bottom_eV": 0.23, "tensile_surface_stress_averaged_over_directions_N_per_m": 0.9, "outer_atoms_move_out_from_slab_middle_A": {"O": 0.03}}, "structure": {"cell": {"a": 6.633, "b": 8.569, "c": 7.043, "beta": 114.13}, "sites": [["Na", "4e", 0, 0.3305, 0.25], ["Mg", "4a", 0, 0, 0], ["S", "4e", 0, 0.677, 0.25], ["O", "8f", 0.0994, 0.2238, 0.638], ["O", "8f", 0.1697, 0.4252, 0.9015], ["F", "4e", 0, 0.0791, 0.25]], "relaxed_in": "r²SCAN", "starting_structure": "a calculated one from the Materials Project", "slab": {"atoms": 96, "thickness_A": 18.2, "surface_cell": {"a": 7.04, "b": 8.57, "gamma": 90.0}}}, "ground_state": {"method": "r²SCAN", "program": "dft", "energy_above_hull_meV_per_atom": 0, "magnetic_order": "none"}, "notes_on_the_results": {"notes": ["The lowest of the face's empty states lies only 1.30 eV under the vacuum level, and so may reach well outside the face.", "The gap is wider than any in our tests, so the band edges may be off by more than in those."]}, "run_times": {"this_property": ["The learned potential PET-OMat, first guess at the structure, which DFT may not use (16 atoms): 8 s on 4 vCPUs (AMD EPYC).", "The learned potential PET-OMat, screening and relaxations of candidate slabs, 3 runs (at most 128 atoms): from 2.4 min (1 face) to 17 min (14 faces) on 16 vCPUs (AMD EPYC), summing to 24 min.", "r²SCAN relaxation in a fixed cell, 6 runs (cell with vacuum): from 33 s (64 atoms, 6 k-points, 6 steps) to 82 s (96 atoms, 6 k-points, 5 steps) on 16 vCPUs (Intel Xeon), summing to 5.3 min.", "r²SCAN single point, 8 runs (cell with vacuum): from 11 s (48 atoms, 6 k-points) to 70 s (96 atoms, 9 k-points) on 16 vCPUs (Intel Xeon), summing to 4.0 min.", "r²SCAN single point, 4 runs: from 12 s (16 atoms, 60 k-points) to 1.7 min (64 atoms, 4 k-points, cell with vacuum) on 4 vCPUs (Intel Xeon), summing to 2.5 min.", "r²SCAN single point with band energies, 3 runs (cell with vacuum): from 54 s (96 atoms, 9 k-points, bands at 16 k-points) to 1.9 min (80 atoms, 12 k-points, bands at 29 k-points) on 16 vCPUs (Intel Xeon), summing to 4.5 min.", "r²SCAN single point with band energies, 2 runs (16 atoms, bands at 1 k-point): 7 s (30 k-points) and 18 s (45 k-points) on 4 vCPUs (Intel Xeon).", "HSE06 single point, 4 runs: from 8 s (16 atoms, 30 k-points) to 89 s (64 atoms, 4 k-points, cell with vacuum) on 16 vCPUs (Intel Xeon), summing to 3.9 min.", "Together these used 11 vCPU-hours.", "These runs were for 3 cuts of its faces together."]}}